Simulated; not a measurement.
{"formula": "Ni14CuAs", "space_group": "Amm2", "property": "relaxed structure and formation energy", "method": {"name": "r²SCAN", "program": "dft", "known_error": "On magnetic metals in our tests, it missed measured formation enthalpies by 0.08 eV per atom and volumes by 2% on average. Its competing phases and elements may have used any of our builds. Put on one zero, their energies agreed within 0.13 meV per atom in nine of ten, but about one magnetic run in fifty ended in another state."}, "notes": ["A learned potential took the relaxation's first steps, and DFT finished it. No distortion of lower symmetry was looked for, except any that an order of spins or orbitals brings, so the crystal may be unstable against one.", "The hull is built from a list of measured and predicted phases of these elements, in the same method. Most of those were relaxed by a learned potential and then loosely by DFT, which in a few left the potential's cell as it was.", "In our tests the cohesive energies of 22 transition metals missed by 0.4 eV per atom on average, and a compound carries its elements' errors in proportion.", "The states at the Fermi level are averaged over about 0.1 eV.", "A label such as Ni1 counts that element's sites, in the structure's order.", "The formation energy is relative to ferromagnetic fcc Ni, fcc Cu and black As (not its usual form).", "Our list of phases has no other structure of this formula, so none was compared.", "r²SCAN can give a metal moments that are too large, or that the real one lacks, and can choose the wrong order."], "structure": {"cell": {"a": 8.121, "b": 4.972, "c": 8.537}, "sites": [["Ni", "2a", 0, 0, 0], ["Ni", "2a", 0, 0, 0.5004], ["Ni", "4c", 0.2458, 0, 0.1675], ["Ni", "4c", 0.2479, 0, 0.6674], ["Ni", "4d", 0, 0.2494, 0.7502], ["Ni", "4e", 0.5, 0.2499, 0.0848], ["Ni", "8f", 0.2472, 0.2495, 0.4182], ["Cu", "2b", 0.5, 0, 0.3346], ["As", "2b", 0.5, 0, 0.8369]], "relaxed_in": "r²SCAN", "before_relaxation": {"source": "a calculated one from the Alexandria database", "space_group": "Amm2", "cell": {"a": 8.191, "b": 5.039, "c": 8.633}, "sites": [["Ni", "2a", 0, 0, 0], ["Ni", "2a", 0, 0, 0.5002], ["Ni", "4c", 0.2455, 0, 0.1676], ["Ni", "4c", 0.2475, 0, 0.6669], ["Ni", "4d", 0, 0.2489, 0.7507], ["Ni", "4e", 0.5, 0.2499, 0.0871], ["Ni", "8f", 0.2476, 0.25, 0.4185], ["Cu", "2b", 0.5, 0, 0.3361], ["As", "2b", 0.5, 0, 0.8382]]}}, "values": {"formation_energy_eV_per_atom": 0.007, "energy_above_hull_meV_per_atom": 55, "cohesive_energy_eV_per_atom": 4.49, "band_gap_eV": 0.0, "states_at_fermi_level_per_eV_per_atom": 1.1, "unenhanced_sommerfeld_coefficient_mJ_per_K2_per_mol_of_atoms": 2.6, "density_g_per_cm3": 9.25, "volume_Å3_per_atom": 10.77, "magnetic_order": "ferromagnetic", "kind_of_order_is_decided_in_this_method": true, "net_moment_μB_per_formula_unit": 8.69, "dimensions_of_bonding": 3, "is_polar": true, "nearest_neighbours_Å": {"Ni–As": 2.45, "Ni–Ni": 2.46, "Ni–Cu": 2.47}, "neighbours": {"Ni1, Ni2 and Ni5": "12 Ni at 2.46 to 2.49 Å [anticuboctahedron]", "Ni3": "11 Ni at 2.46 to 2.51 Å and 1 Cu at 2.51 Å [cuboctahedron]", "Ni4": "11 Ni at 2.46 to 2.50 Å and 1 As at 2.51 Å", "Ni6": "2 As at 2.45 and 2.49 Å, 2 Cu at 2.47 Å and 8 Ni (2 at 2.49, 4 at 2.50 and 2 at 2.51 Å)", "Ni7": "10 Ni at 2.46 to 2.50 Å, 1 As at 2.50 Å and 1 Cu at 2.50 Å", "Cu": "10 Ni (4 at 2.47, 4 at 2.50 and 2 at 2.51 Å) and 2 As at 2.49 Å", "As": "10 Ni at 2.45 to 2.51 Å and 2 Cu at 2.49 Å [AsNi₁₀Cu₂ anticuboctahedron]"}, "lowest_mixture_of_other_formulas": [{"formula": "Ni", "share_of_atoms": 0.725}, {"formula": "Ni12As5", "space_group": "I4/m", "share_of_atoms": 0.212, "formation_energy_eV_per_atom": -0.224, "structure_is_by_analogy": true}, {"formula": "Cu", "share_of_atoms": 0.062}], "energy_above_that_mixture_meV_per_atom": 55}, "notes_on_the_results": {"notes": ["The relaxed crystal is itself among the listed phases, one from Alexandria."]}, "run_times": {"relaxation_and_ground_state": ["The learned potential PET-OMat, first guess at the structure, which DFT may not use (16 atoms): 8 s on 4 vCPUs (AMD EPYC).", "r²SCAN single point, 2 runs (16 atoms): 38 s (180 k-points, light settings) and 53 s (48 k-points, spin-polarised) on 4 vCPUs (Intel Xeon).", "r²SCAN single point, 16 runs: from 27 s (16 atoms, 192 k-points, spin-polarised, light settings) to 8.2 min (32 atoms, 648 k-points, spin-polarised) on 16 vCPUs (Intel Xeon), summing to 27 min.", "r²SCAN relaxation, 5 runs: from 41 s (16 atoms, 256 k-points, 6 steps) to 9.5 min (32 atoms, 648 k-points, spin-polarised, 6 steps) on 16 vCPUs (Intel Xeon), summing to 21 min.", "r²SCAN single point, 2 runs (16 atoms, 180 k-points, spin-polarised, light settings): 3.0 to 7.9 min each on 16 vCPUs.", "r²SCAN single point with band energies (16 atoms, 1,296 k-points, bands at 219 k-points, spin-polarised): 4.4 min on 16 vCPUs (Intel Xeon).", "Together these used 17 vCPU-hours."]}}